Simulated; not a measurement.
{"formula": "Zn3N2", "space_group": "Ia-3", "property": "Seebeck coefficient against doping and temperature", "of": {"carriers": "electrons"}, "method": {"name": "Boltzmann equation at a constant relaxation time, on HSE06's bands with spin–orbit coupling, as our own script fitted them to its levels and r²SCAN's", "program": "Our DFT code and BoltzTraP2 26.3.1", "known_error": "In our tests on five undoped semimetals at 300 K, it had the wrong sign in two, and missed the measured coefficients by 8 to 79 μV/K, while it gave another, Fe₂VAl, a false gap of about 1 eV. In later tests with our DFT code on ScAs and WSi₂, whose bands overlap by over 1 eV, it had the right signs, and missed their small coefficients by up to 7 μV/K. In our tests on 16 doped crystals with gaps under 1 eV in r²SCAN, it missed 66 measured coefficients by 20 μV/K in the median, and nine in ten by under 70."}, "notes": ["BoltzTraP2 interpolated the bands from 147 k-points that symmetry leaves distinct, and misses further points near the edges by about 2 meV.", "Each mass is that of one parabolic band with as many electrons and the same conductivity or Seebeck coefficient. Those are of the electrons alone, and count the undoped crystal's own among them.", "While one sign of carrier conducts, the coefficient depends on how the relaxation time changes with energy, and not on its length. The second set of values has scattering in proportion to the density of states, which in doped crystals missed measurements by more, nearly always falling short, and sometimes had the wrong sign.", "The highest power factor is sought among the dopings of 10¹⁷ to 10²¹ per cm³ that give the coefficient the carriers' own sign, and leave the Fermi level within 0.5 eV of the gap.", "Doping only moves the Fermi level in the static crystal's bands, which is crude at 10²¹ per cm³. Phonon drag and polarons are left out, and whether the crystal can be so doped or so heated isn't calculated."], "caution": "Some of these results are doubtful; see the notes after them.", "structure": {"cell": {"a": 9.716}, "sites": [["Zn", "48e", 0.0997, 0.1484, 0.6234], ["N", "8a", 0, 0, 0], ["N", "24d", 0.2706, 0, 0.25]], "relaxed_in": "r²SCAN", "starting_structure": "a calculated one from the Materials Project"}, "values": {"net_doping_per_cm3": [1e+18, 1e+19, 1e+20, 1e+21], "seebeck_coefficient_microvolt_per_K": {"300 K": [-201, -66, null, null], "600 K": [-292, -124, null, null], "900 K": [-346, -171, null, null]}, "seebeck_coefficient_with_scattering_by_density_of_states_microvolt_per_K": {"300 K": [-149, -33, null, null], "600 K": [-231, -72, null, null], "900 K": [-282, -108, null, null]}, "conductivity_over_relaxation_time_1e18_per_ohm_m_s": {"300 K": [0.27, 2.3, null, null], "600 K": [0.24, 2.1, null, null], "900 K": [0.22, 2.0, null, null]}, "undoped_seebeck_coefficient_microvolt_per_K": {"600 K": -595, "900 K": -376}, "undoped_seebeck_coefficient_with_scattering_by_density_of_states_microvolt_per_K": {"600 K": -715, "900 K": -454}, "undoped_conductivity_over_relaxation_time_1e18_per_ohm_m_s": {"600 K": 0.0009, "900 K": 0.032}, "undoped_carriers_of_each_sign_per_cm3": {"600 K": 3300000000000000.0, "900 K": 1.3e+17}, "fermi_level_above_the_conduction_band_bottom_eV": {"300 K": [0.02, 0.15, null, null], "600 K": [-0.04, 0.13, null, null], "900 K": [-0.11, 0.1, null, null]}, "conductivity_mass_in_electron_masses": {"300 K": [0.11, 0.12, null, null], "600 K": [0.12, 0.13, null, null], "900 K": [0.13, 0.14, null, null]}, "seebeck_mass_in_electron_masses": {"300 K": [0.097, 0.11, null, null], "600 K": [0.1, 0.11, null, null], "900 K": [0.11, 0.11, null, null]}, "highest_power_factor_over_relaxation_time_1e10_W_per_m_K2_s": {"300 K": 1.2, "600 K": 3.3, "900 K": 6.0}, "doping_at_that_power_factor_per_cm3": {"300 K": 3e+18, "600 K": 9e+18, "900 K": 2e+19}, "seebeck_coefficient_at_that_power_factor_microvolt_per_K": {"300 K": -134, "600 K": -133, "900 K": -130}, "gap_of_these_bands_eV": 0.93}, "ground_state": {"method": "r²SCAN", "program": "our DFT code", "energy_above_hull_meV_per_atom": 0, "magnetic_order": "none"}, "notes_on_the_results": {"notes": ["The bands are r²SCAN's, corrected by a fit to HSE06's own levels at 45 k-points. Near the edges the fit misses a point that is left out of it by about 7 meV, on average.", "The bands have a gap of 0.93 eV, against a gap of 0.10 eV in r²SCAN with spin–orbit coupling. HSE06 was made self-consistent on a thin k-mesh, which can widen a narrow gap by about 0.05 eV.", "Within 0.3 eV of their bottom, the conduction bands have minima at Γ (one valley).", "The undoped values hang on the gap, and the coefficient above all on the assumption that electrons and holes have the same relaxation time. At 600 K they hold only for a perfect crystal, since a real one's defects can outnumber so few carriers. At 600 K the coefficient can be tens of μV/K off, since the sums count no state over 18 kT from the Fermi level. At 300 K the gap is too wide for the sums to give them.", "A null Seebeck coefficient at one doping is where the Fermi level would lie over 0.5 eV beyond the gap, which wasn't calculated.", "The remaining notes are on the crystal's structure and ground state.", "Only estimates put some other structures of this formula higher, so one may still be lower. They rest partly on a stored DFT result in ABINIT's r²SCAN, shifted by a fit to the scale of our DFT code's r²SCAN, and partly on a structure that a learned potential relaxed, and DFT didn't.", "In r²SCAN, a gap as narrow as this crystal's is often half the real one, or less."]}, "run_times": {"this_property": ["Our DFT code, r²SCAN+SOC single point with band energies, 8 runs (40 atoms, 4×4×4 k-mesh): from 35 s (bands at 29 k-points) to 1.9 min (bands at 24 k-points) on 16 vCPUs, summing to 9.4 min.", "Gaussian-process model of a hybrid's correction to the bands, 4 runs: 1 to 2 s each on 4 vCPUs (AMD EPYC), summing to 6 s.", "Our DFT code, HSE06+SOC single point with band energies, 7 runs (40 atoms, 2×2×2 k-mesh, bands at 6 k-points, light settings): 2.9 to 5.0 min each on 32 vCPUs (Intel Xeon), summing to 28 min.", "BoltzTraP2, band interpolation and Boltzmann transport (40 atoms, 16 bands, 147 irreducible k-points): 7 s on 4 vCPUs (AMD EPYC).", "BoltzTraP2, band interpolation and search for valleys (40 atoms, 16 bands, 147 irreducible k-points): 5 s on 4 vCPUs (AMD EPYC).", "Together these used 17 vCPU-hours."]}}